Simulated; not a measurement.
{"formula": "CoTe", "space_group": "P4/nmm", "property": "magnetic moments under pressure", "method": {"name": "r²SCAN+rVV10, from cells of slightly less and more volume with the shape and atoms relaxed, at 0 K", "program": "dft", "known_error": "In our tests of r²SCAN on three strongly magnetic metals, the net moment's fall with pressure was within 12% of the measured one in two of them, but three times too small in YFe₂, and in 29 crystals whose d ln m/d ln V was 1 or more, another meta-GGA found no magnetic order in half, and typically differed by a factor of two in the rest."}, "notes": ["Its molecules, chains or layers are only weakly bound to one another, so the modulus, and any slope per GPa, is rough.", "The values leave out spin–orbit coupling.", "The remaining notes are on the crystal's structure and ground state.", "r²SCAN+rVV10 can give a metal moments that are too large, or that the real one lacks, and can choose the wrong order.", "r²SCAN puts the magnetic metals Cr, Fe and Co too low in energy beside many of their compounds, so this crystal's energy above the hull may be too high."], "caution": "The crystal's structure or ground state is in some doubt; see the notes after the results.", "values": {"log_moment_slope_with_log_volume": 1.18, "hydrostatic_bulk_modulus_GPa": 30.3}, "structure": {"origin_choice": 2, "cell": {"a": 3.811, "c": 6.054}, "sites": [["Co", "2a", 0.75, 0.25, 0], ["Te", "2c", 0.25, 0.25, 0.2713]], "relaxed_in": "r²SCAN+rVV10", "starting_structure": "a calculated one from the Open Quantum Materials Database"}, "ground_state": {"method": "r²SCAN+rVV10", "program": "dft", "energy_above_hull_meV_per_atom": 149, "magnetic_order": "antiferromagnetic"}, "notes_on_the_results": {"notes": ["With 2% less and more volume (steps of 0.02 in ln V), and the shape and atoms relaxed, in the same magnetic order, the pressure changes by +0.65 and −0.57 GPa, which is a bulk modulus of 30.3 GPa. Each 1% of volume changes a by 0.24% and c by 0.52%.", "The integral of the spin density's size, which is 0.87 μB per atom, changes by −2.45% when squeezed and by +2.27% when stretched, so d ln m/d ln V is 1.18.", "The remaining notes are on the crystal's structure and ground state.", "Another structure of this formula, one from the Materials Project in space group P6_3/mmc, lies 66 meV per atom below the crystal.", "In its magnetic order, a distortion strains the crystal by up to 0.9%, which is averaged out in the structure that is given."]}, "run_times": {"this_property": ["r²SCAN+rVV10 relaxation in a fixed cell, 6 runs (8 atoms, 480 k-points, spin-polarised): from 13 s (1 step) to 37 s (3 steps) on 16 vCPUs, summing to 2.1 min."]}}